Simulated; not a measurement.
{"formula": "ZrPd3Au3", "space_group": "P6_3/m", "property": "orbital make-up of the electronic states", "method": {"name": "r²SCAN, with Löwdin's projections of the states", "program": "our DFT code", "known_error": "In our tests on 61 crystals, our DFT code and VASP agreed within 0.05 eV on a centre and 1 point on a share nine times in ten, but another choice of orbitals often changes a share by 10 to 60% of itself, and typically moves a centre by 0.1 eV, or by 0.3 for an early metal's d and 0.7 for a metal's p."}, "notes": ["Our DFT code projects the states on free atoms' orbitals, made orthogonal by Löwdin's method, and our own script averages over energy, so counts and shares are approximate.", "A shell's centre is the mean energy of the middle 80% of its filled states, over all its element's atoms, and its marks are the means around their 10% and 90% points. Its count includes its share of the bonds, so a formally empty shell has one too.", "Energies are from the Fermi level, and states are counted down to −12 eV, or −17 for Zr 4d. A shell may have gaps between its marks, so its centre is a mean and needn't be a level. Weight in a distant band can pull a mark far out, and the centre too.", "Densities of states are of both spins, and are converged to about 5%, except beside narrow peaks and in dips. Those at the Fermi level are averaged over about 0.1 eV, so beside a steep edge they take in its tail.", "The rest of the states lies in shells that aren't named, such as most elements' outer s, or in no orbital, as between the atoms. Most metals' empty p shells aren't projected on, so their neighbours' counts and shares take in part of that weight.", "These states are calculated without spin–orbit coupling, which would split Au 5d."], "values": {"filled_shells": {"Zr 4d": {"electrons_per_atom": 3.0, "centre_eV": -3.45, "lower_mark_eV": -6.6, "upper_mark_eV": -0.5}, "Pd 4d": {"electrons_per_atom": 9.4, "centre_eV": -2.59, "lower_mark_eV": -4.9, "upper_mark_eV": -1.1}, "Au 5d": {"electrons_per_atom": 9.6, "centre_eV": -5.06, "lower_mark_eV": -6.5, "upper_mark_eV": -2.7}}, "states_at_the_fermi_level_per_eV_per_atom": 0.39, "mean_states_per_eV_per_atom_in_ranges_from_the_fermi_level": {"−1.5 to 0 eV": 0.88, "−0.3 to 0 eV": 0.34, "0 to 0.3 eV": 0.53, "0 to 1.5 eV": 0.47}, "shares_at_the_fermi_level_percent": {"Pd 4d": 32, "Zr 4d": 24, "Au 5d": 8, "the rest": 35}, "states_at_the_fermi_level_per_eV_per_atom_of_its_element": {"Zr 4d": 0.66, "Pd 4d": 0.29, "Au 5d": 0.074}}, "structure": {"cell": {"a": 7.554, "c": 4.762}, "sites": [["Zr", "2c", "1/3", "2/3", 0.25], ["Pd", "6h", 0.052, 0.2438, 0.25], ["Au", "6h", 0.4662, 0.3706, 0.25]], "relaxed_in": "r²SCAN", "starting_structure": "a calculated one from the Alexandria database"}, "ground_state": {"method": "r²SCAN", "program": "our DFT code", "energy_above_hull_meV_per_atom": 75, "magnetic_order": "none"}, "notes_on_the_results": {"notes": ["Within 1.5 eV of the Fermi level the density of states, per eV and atom and averaged over about 0.1 eV, is highest (2.08) at −1.35 eV. Within 1.5 eV of the Fermi level it is lowest (0.34) at −0.10 eV."]}, "run_times": {"this_property": ["Our DFT code, r²SCAN single point with density of states (14 atoms, 288 k-points, 1,400-point k-mesh for the density of states): 38 s on 16 vCPUs (Intel Xeon)."]}}